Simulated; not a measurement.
{"formula": "Au3TaTe4", "space_group": "P-43m", "property": "dielectric response", "method": {"name": "r²SCAN perturbation theory for the field, and r²SCAN+rVV10 finite displacements for the vibrations, at 0 K", "program": "dft", "known_error": "In our tests against measurements, in r²SCAN, electronic permittivities over 5, in transition metals' compounds, were typically 16% too high (12 crystals), and static ones under 20 in those compounds were 13% off (10, mostly measured at room temperature)."}, "notes": ["In our tests on crystals that have gaps under 1.5 eV and no Pb or Bi, the electronic permittivity was up to 40% off.", "The indices and the reflectance, at normal incidence, hold well below the gap and above the vibrations, and the polarisability is by Clausius and Mossotti's relation.", "Tensors have x along a and y in the plane of a and b, and a Born tensor is that of the atom at its site's listed position, with a row for each direction of the field.", "The listed frequencies are harmonic, at Γ and transverse, with each degenerate set given once. Stability away from Γ wasn't calculated.", "The static permittivity is for a cell that keeps its shape, so it leaves out any part from a piezoelectric strain.", "The values leave out spin–orbit coupling.", "The remaining notes are on the crystal's structure and ground state.", "The gap in r²SCAN+rVV10 is typically 20 to 30% too narrow, by our tests."], "structure": {"cell": {"a": 6.212}, "sites": [["Au", "3c", 0, 0.5, 0.5], ["Ta", "1b", 0.5, 0.5, 0.5], ["Te", "4e", 0.2468, 0.2468, 0.2468]], "relaxed_in": "r²SCAN+rVV10", "starting_structure": "a calculated one from the Alexandria database"}, "values": {"static_permittivity": 10.6, "electronic_permittivity": 9.64, "ionic_permittivity": 0.95, "refractive_index": 3.1, "principal_refractive_indices": [3.104, 3.104, 3.104], "birefringence": 0.0, "reflectance_below_the_gap": 0.263, "electronic_polarisability_Å3_per_formula_unit": 42.5, "static_permittivity_tensor": [[10.6, 0, 0], [0, 10.6, 0], [0, 0, 10.6]], "electronic_permittivity_tensor": [[9.64, 0, 0], [0, 9.64, 0], [0, 0, 9.64]], "born_charges_e": [{"site": "Au", "mean": 0.53, "tensor": [[0.47, 0, 0], [0, 0.56, 0], [0, 0, 0.56]]}, {"site": "Ta", "mean": 0.55}, {"site": "Te", "mean": -0.54, "tensor": [[-0.54, -0.65, -0.65], [-0.65, -0.54, -0.65], [-0.65, -0.65, -0.54]]}], "infrared_active_frequencies_cm-1": [57, 93, 145, 190], "permittivity_that_each_adds": [0.69, 0.11, 0.0, 0.15], "other_optical_frequencies_cm-1": [33, 147, 148, 160], "highest_polar_longitudinal_frequency_cm-1": 191}, "ground_state": {"method": "r²SCAN+rVV10", "program": "dft", "energy_above_hull_meV_per_atom": 8, "magnetic_order": "none"}, "notes_on_the_results": {"notes": ["Of the 0.95 that the ions add to the mean permittivity, 0.69 comes from the vibration at 57 cm⁻¹ (kinetic energy 61% Au and 32% Te), 0.15 from that at 190 cm⁻¹ (49% Te and 45% Ta) and 0.11 from that at 93 cm⁻¹ (59% Au and 32% Ta). The polar vibrations' mean frequency, weighted by what each adds and taken over inverse squares, is 64 cm⁻¹.", "The lowest optical vibration's kinetic energy is 74% Au and 26% Te, and the highest one's 49% Te and 45% Ta."]}, "run_times": {"this_property": ["r²SCAN+rVV10 finite-difference Γ-point phonons with their ground state (8 atoms, 54 k-points): 20 s on 16 vCPUs (AMD EPYC).", "r²SCAN DFPT permittivity and Born charges with their ground state (8 atoms, 54 k-points, further k-points of its own for the field's response): 54 s on 4 vCPUs (AMD EPYC).", "Together these used 8.9 vCPU-minutes."]}}